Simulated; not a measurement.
{"formula": "C10H10Cl10Cu3N2", "space_group": "P-1", "property": "orbital make-up of the electronic states", "method": {"name": "r²SCAN+rVV10, with Löwdin's projections of the states", "program": "our DFT code", "known_error": "In our tests on 61 crystals, our DFT code and VASP agreed within 0.05 eV on a centre and 1 point on a share nine times in ten, but another choice of orbitals often changes a share by 10 to 60% of itself, and typically moves a centre by 0.1 eV, or by 0.3 for an early metal's d and 0.7 for a metal's p."}, "notes": ["Our DFT code projects the states on free atoms' orbitals, made orthogonal by Löwdin's method, and our own script averages over energy, so counts and shares are approximate.", "A shell's centre is the mean energy of the middle 80% of its filled states, over all its element's atoms, and its marks are the means around their 10% and 90% points. Its count includes its share of the bonds, so a formally empty shell has one too.", "Energies are from the valence-band top, and states are counted down to −12 eV. A shell may have gaps between its marks, so its centre is a mean and needn't be a level. Weight in a distant band can pull a mark far out, and the centre too.", "The shares of the highest filled and the lowest empty state are means over any states that are degenerate with them. Those within 0.3 eV can differ, since a flatter band nearby can outweigh that state.", "The rest of the states lies in shells that aren't named, such as most elements' outer s, or in no orbital, as between the atoms. Most metals' empty p shells aren't projected on, so their neighbours' counts and shares take in part of that weight.", "The remaining notes are on the crystal's structure and ground state.", "r²SCAN binds monovalent Cu in halides too weakly against divalent Cu and the metal, by 0.3 to 0.5 eV for each Cu atom in our tests against measurement. So it makes the real CuCl, CuBr and CuI unstable, and halides with less Cu too stable.", "Without a U, the gap in r²SCAN+rVV10 of a compound with moments on an open d shell can be several times too narrow.", "r²SCAN+rVV10 can choose the wrong magnetic order, or give one to a crystal that really has none."], "caution": "Some of these results are doubtful; see the notes after them.", "structure": {"cell": {"a": 3.818, "b": 11.047, "c": 12.443, "alpha": 102.51, "beta": 93.87, "gamma": 98.7}, "sites": [["N", "2i", 0.3943, 0.2886, 0.5615], ["H", "2i", 0.0494, 0.8327, 0.2547], ["H", "2i", 0.0965, 0.1129, 0.549], ["H", "2i", 0.3134, 0.5332, 0.4217], ["H", "2i", 0.4494, 0.2631, 0.4805], ["H", "2i", 0.4349, 0.4621, 0.2254], ["Cu", "1a", 0, 0, 0], ["Cu", "2i", 0.2435, 0.8687, 0.752], ["C", "2i", 0.1145, 0.2356, 0.7115], ["C", "2i", 0.1916, 0.2039, 0.6037], ["C", "2i", 0.2518, 0.3561, 0.774], ["C", "2i", 0.4601, 0.443, 0.7285], ["C", "2i", 0.4733, 0.5946, 0.3801], ["Cl", "2i", 0.1106, 0.1928, 0.1204], ["Cl", "2i", 0.1368, 0.6745, 0.6403], ["Cl", "2i", 0.1544, 0.3966, 0.9077], ["Cl", "2i", 0.3831, 0.055, 0.3583], ["Cl", "2i", 0.3785, 0.0616, 0.8816]], "relaxed_in": "r²SCAN+rVV10", "starting_structure": "a measured one from the Crystallography Open Database"}, "values": {"filled_shells": {"N 2p": {"electrons_per_atom": 3.0, "centre_eV": -6.91, "lower_mark_eV": -10.2, "upper_mark_eV": -3.1}, "H 1s": {"electrons_per_atom": 0.6, "centre_eV": -6.65, "lower_mark_eV": -10.2, "upper_mark_eV": -4.6}, "Cu 3d": {"electrons_per_atom": 9.4, "centre_eV": -2.0, "lower_mark_eV": -3.9, "upper_mark_eV": -0.6}, "C 2p": {"electrons_per_atom": 2.6, "centre_eV": -5.56, "lower_mark_eV": -9.3, "upper_mark_eV": -2.0}, "Cl 3p": {"electrons_per_atom": 5.4, "centre_eV": -2.37, "lower_mark_eV": -4.7, "upper_mark_eV": -0.6}}, "shares_within_0.3_eV_of_the_valence_band_top_percent": {"Cl 3p": 64, "Cu 3d": 34, "C 2p": 1, "the rest": 2}, "shares_within_0.3_eV_of_the_conduction_band_bottom_percent": {"Cu 3d": 52, "Cl 3p": 45, "the rest": 3}, "shares_of_the_highest_filled_state_percent": {"Cl 3p": 71, "Cu 3d": 27, "C 2p": 1, "the rest": 2}, "shares_of_the_lowest_empty_state_percent": {"Cu 3d": 53, "Cl 3p": 43, "the rest": 3}, "other_spins_edge_below_the_valence_band_top_eV": 0.02, "other_spins_edge_above_the_conduction_band_bottom_eV": 0.21, "top_and_bottom_have_opposite_spins": true}, "ground_state": {"method": "r²SCAN+rVV10", "program": "our DFT code", "energy_above_hull_meV_per_atom": 162, "magnetic_order": "ferrimagnetic", "kind_of_order_is_decided_in_this_method": false}, "notes_on_the_results": {"notes": ["What a shell has below the lowest energy that is counted, as in the 2s bands of N, O and F, is left out, so its count can be short. That limit may run through a band here, so the marks and centres of N 2p and H 1s may depend on it.", "The remaining notes are on the crystal's structure and ground state.", "The magnetic order is undecided, since the lowest states are too close to rank with confidence.", "In its magnetic order, a distortion shifts atoms by up to 0.01 Å, which is averaged out in the structure that is given."]}, "run_times": {"this_property": ["Our DFT code, r²SCAN+rVV10 single point with density of states (35 atoms, 63 k-points, 450-point k-mesh for the density of states, spin-polarised): 10 min on 16 vCPUs (AMD EPYC)."]}}